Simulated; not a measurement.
{"formula": "GeSe", "space_group": "Pnma", "property": "electronic permittivity and Born charges", "method": {"name": "HSE06 perturbation theory, with the ions held, on the structure from r²SCAN+rVV10", "program": "dft", "known_error": "In our tests of HSE06 on 19 crystals without moments, the electronic permittivity was typically 2% from the measured one, and at worst 35% too low."}, "notes": ["The structure's stability wasn't tested in HSE06.", "The remaining notes are on the crystal's structure and ground state.", "A real form can lie above another if it is made at high pressure or temperature. DFT can also misrank two forms, as r²SCAN puts rutile above anatase, and hcp Co above bcc."], "caution": "Some of these results are doubtful; see the notes after them.", "structure": {"cell": {"a": 10.957, "b": 3.798, "c": 4.547}, "sites": [["Ge", "4c", 0.1242, 0.25, 0.1164], ["Se", "4c", 0.3518, 0.25, 0.9896]], "relaxed_in": "r²SCAN+rVV10", "starting_structure": "a measured one from the Crystallography Open Database"}, "values": {"electronic_permittivity": null, "refractive_index": null, "principal_refractive_indices": null, "birefringence": null, "reflectance_below_the_gap": null, "electronic_polarisability_Å3_per_formula_unit": null, "electronic_permittivity_tensor": null, "born_charges_e": null}, "ground_state": {"method": "r²SCAN+rVV10", "program": "dft", "energy_above_hull_meV_per_atom": 29, "magnetic_order": "none"}, "notes_on_the_results": {"notes": ["The numbers that follow are only as calculated, and are too unsure to count as results. The response to a field didn't converge with the k-points of our usual mesh, and no finer one was run.", "Electronic permittivity ε∞, with the ions held: 10.34 along a, 12.37 along b and 11.30 along c, with a mean of 11.33. Well below the gap and above the vibrations, the mean gives a refractive index of 3.367, and the birefringence is 0.302. Light that passes straight through the layers has indices of 3.361 and 3.517, which differ by 0.156.", "Born charges in e, as means over directions: Ge +2.70 (principal values +2.15, +2.89 and +3.05), Se −2.70 (principal values −3.36, −3.05 and −1.68).", "Where the gap without exact exchange is narrow or closed, as it is here, HSE06's electronic permittivity can be far off.", "The remaining notes are on the crystal's structure and ground state.", "The crystal lies 29 meV per atom above another structure of this formula, one from Alexandria in space group R-3m.", "At its size, the gap in r²SCAN+rVV10 is typically 20 to 40% too narrow, by our tests, and can be under half the real one."]}, "run_times": {"this_property": ["HSE06 single point (8 atoms, 40 k-points): 39 s on 16 vCPUs (AMD EPYC).", "HSE06 DFPT permittivity and Born charges with their ground state (8 atoms, 40 k-points): 11 min on 16 vCPUs (Intel Xeon).", "Together these used 3.2 vCPU-hours."]}}